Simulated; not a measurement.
{"formula": "Ca2Sn", "space_group": "Pnma", "property": "point defect", "of": {"defect": "C on Sn's site"}, "method": {"name": "HSE06 supercell at one k-point, with the atoms held where r²SCAN left them after a search in PBEsol, and corrected for its size", "program": "VASP 6.6.1, with our DFT code for the band gap and the permittivities, and pydefect 0.10.1 for the correction"}, "notes": ["Charges from +2 to −2 were calculated, in a supercell of 48 atoms whose images lie 12.4 Å apart. There, at one mean-value k-point, away from Γ, VASP relaxed 17 defect structures with PBEsol, and then, with r²SCAN, the best at each charge that the defect held. A relaxation stops, often at its first step in the second functional, once it is predicted to gain under 4 meV more in the first or 8 meV in the second, and that gain is counted. One that runs out of steps may have up to 50 meV left. The size correction (after Kumagai and Oba) uses a static permittivity of 22 to 26 by axis, from our DFT code's perturbation theory with r²SCAN. That functional gives this crystal a direct gap of only 0.31 eV, so the permittivity is a rough one, from a coarse k-mesh that avoids the points of high symmetry.", "VASP then ran HSE06 on one of the defect's structures and on the perfect cell, with the atoms held. Those are the states that were stable in r²SCAN or might become so, and the hybrid hasn't tested any other charge. The valence-band top is the perfect cell's highest level, moved by r²SCAN's step from its k-point to the true top, and the gap of 0.4 eV is HSE06's by our DFT code. These values leave out spin–orbit coupling, which hardly changes the ground state's gap.", "An electron that might trap itself beside it wasn't sought. Only the nearest neighbours are listed, so longer bonds may be left out."], "caution": "The crystal's structure or ground state is in some doubt; see the notes after the results.", "structure": {"cell": {"a": 7.926, "b": 5.067, "c": 9.532}, "sites": [["Ca", "4c", 0.0216, 0.25, 0.1839], ["Ca", "4c", 0.1574, 0.25, 0.5715], ["Sn", "4c", 0.2508, 0.25, 0.8921]], "relaxed_in": "r²SCAN", "starting_structure": "a calculated one from the Materials Project"}, "values": {"host_band_gap_eV": 0.39, "stable_charges": [0], "transition_levels": []}, "ground_state": {"method": "r²SCAN", "program": "our DFT code", "energy_above_hull_meV_per_atom": 0, "magnetic_order": "none"}, "notes_on_the_results": {"notes": ["The defect is neutral at every Fermi level, with no level found in the gap. No positive state was found to be stable in the gap. No negative state was found to be stable in the gap.", "Counting from the valence-band top, the study from r²SCAN's energies, in the same gap, has no level in the gap.", "At a charge of 0, it has 5 Ca at 2.54 to 2.67 Å, where Sn had 9 Ca at 3.14 to 3.69 Å (of which 4 Ca are now 3.91 to 4.19 Å away), and lies 0.6 Å off the site, and one Ca atom has moved 1.1 Å towards the defect's site.", "The remaining notes are on the crystal's structure and ground state.", "In r²SCAN, a gap as narrow as this crystal's is often half the real one, or less."], "on_the_method": {"known_error": "This sort of defect wasn't checked systematically, but donors' levels deeper than 0.1 eV were 0.3 eV from measured ones on average, and anion vacancies' 0.5 eV."}}, "run_times": {"this_property": ["Our DFT code, r²SCAN single point (12 atoms, 45 k-points): 11 s on 4 vCPUs (AMD EPYC).", "Our DFT code, HSE06 single point with band energies (12 atoms, 54 k-points, bands at 3 k-points): 4.5 min on 16 vCPUs (AMD EPYC).", "Our DFT code, r²SCAN single point with band energies (12 atoms, 54 k-points, bands at 4 k-points): 12 s on 4 vCPUs (AMD EPYC).", "Our DFT code, r²SCAN DFPT permittivity and Born charges with their ground state (12 atoms, 45 k-points): 3.5 min on 16 vCPUs (AMD EPYC).", "Our DFT code, r²SCAN DFPT Γ-point phonons with their ground state (12 atoms, 45 k-points): 17 min on 16 vCPUs (AMD EPYC).", "pydefect, finite-size charge corrections, 15 runs: 2 s each on 4 vCPUs (AMD EPYC), summing to 30 s.", "Its runs, timed or not, include those on the perfect crystal, and the semilocal search for the defect's structures."]}}